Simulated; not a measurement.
{"formula": "RbPH2", "space_group": "C2/c", "property": "orbital make-up of the electronic states", "method": {"name": "r²SCAN, with Löwdin's projections of the states", "program": "our DFT code", "known_error": "In our tests on 61 crystals, our DFT code and VASP agreed within 0.05 eV on a centre and 1 point on a share nine times in ten, but another choice of orbitals often changes a share by 10 to 60% of itself, and typically moves a centre by 0.1 eV, or by 0.3 for an early metal's d and 0.7 for a metal's p."}, "notes": ["Our DFT code projects the states on free atoms' orbitals, made orthogonal by Löwdin's method, and our own script averages over energy, so counts and shares are approximate.", "A shell's centre is the mean energy of the middle 80% of its filled states, over all its element's atoms, and its marks are the means around their 10% and 90% points. Its count includes its share of the bonds, so a formally empty shell has one too.", "Energies are from the valence-band top, and states are counted down to −12 eV, or −17 for Rb 4p and P 3p. A shell may have gaps between its marks, so its centre is a mean and needn't be a level. Weight in a distant band can pull a mark far out, and the centre too.", "The shares of the highest filled and the lowest empty state are means over any states that are degenerate with them. Those within 0.3 eV can differ, since a flatter band nearby can outweigh that state.", "These states are calculated without spin–orbit coupling, which would split Rb 4p.", "The remaining notes are on the crystal's structure and ground state.", "The gap in r²SCAN is typically 20 to 30% too narrow, by our tests."], "caution": "Some of these results are doubtful; see the notes after them.", "structure": {"cell": {"a": 7.188, "b": 7.291, "c": 7.154, "beta": 105.21}, "sites": [["Rb", "4e", 0, 0.2282, 0.25], ["P", "4e", 0, 0.7493, 0.25], ["H", "8f", 0.117, 0.3854, 0.8712]], "relaxed_in": "r²SCAN", "starting_structure": "a calculated one from the Alexandria database"}, "values": {"filled_shells": {"Rb 4p": {"electrons_per_atom": 6.0, "centre_eV": -11.22, "lower_mark_eV": -11.5, "upper_mark_eV": -10.8}, "P 3p": {"electrons_per_atom": 4.0, "centre_eV": -2.23, "lower_mark_eV": -5.2, "upper_mark_eV": -0.4}, "H 1s": {"electrons_per_atom": 1.0, "centre_eV": -6.71, "lower_mark_eV": -11.4, "upper_mark_eV": -3.4}}, "shares_within_0.3_eV_of_the_valence_band_top_percent": {"P 3p": 95, "the rest": 5}, "shares_within_0.3_eV_of_the_conduction_band_bottom_percent": {"P 3p": 29, "H 1s": 23, "the rest": 48}, "shares_of_the_highest_filled_state_percent": {"P 3p": 98, "the rest": 2}, "shares_of_the_lowest_empty_state_percent": {"P 3p": 19, "H 1s": 18, "the rest": 63}}, "ground_state": {"method": "r²SCAN", "program": "our DFT code", "energy_above_hull_meV_per_atom": 0, "magnetic_order": "none"}, "notes_on_the_results": {"notes": ["The highest energy at which Rb 4p holds most of the states is −11.08 eV, and the next band begins 0.05 eV above that.", "The rest of the states lies in shells that aren't named, such as most elements' outer s, or in no orbital, as between the atoms. At the conduction-band bottom it is so large that the named shells are a poor description. Most metals' empty p shells aren't projected on, so their neighbours' counts and shares take in part of that weight."]}, "run_times": {"this_property": ["Our DFT code, r²SCAN single point with density of states (8 atoms, 100 k-points, 968-point k-mesh for the density of states): 10 s on 16 vCPUs (Intel Xeon)."]}}